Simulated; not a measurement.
{"formula": "CaCd2", "space_group": "P6_3/mmc", "property": "phonon-limited electrical resistivity", "method": {"name": "Harmonic phonons and their coupling to the electrons by linear response in r²SCAN, without spin–orbit coupling, and then the Boltzmann equation, whose result our own script scales to the converged plasma energy", "program": "dft", "known_error": "In our tests it gave 0.35 to 1.6 times the measured resistivities of 37 compounds, and typically 0.85 times."}, "notes": ["The mesh of phonons stands for a supercell 12 Å wide. The electrons' smearing of 0.4 eV, with which the phonons were calculated, can hide a weak charge-density wave. For the sums over the Fermi surface, the phonons and their coupling were interpolated onto a much denser mesh.", "The resistivity that is given without an axis is the inverse of the conductivity's mean over directions, the mean free path is a mean too, and the plasma energy a root mean square.", "In our tests on 20 superconductors, λ in r²SCAN was typically 1.5 times the value inferred from experiment."], "caution": "Some of these results are doubtful; see the notes after them.", "values": {"resistivity_300K_microohm_cm": 19, "resistivity_by_axis_300K_microohm_cm": {"a": 18, "c": 20}, "resistivity_rise_300K_percent_per_K": 0.35, "resistivity_77K_microohm_cm": 3.9, "resistivity_of_8nm_wire_along_best_of_three_axes_300K_microohm_cm": 34, "current_weighted_mean_free_path_300K_nm": 10, "drude_lifetime_300K_fs": 14, "electronic_thermal_conductivity_by_wiedemann_franz_300K_W_per_m_K": 38, "plasma_energy_eV": 4.3, "plasma_energy_by_axis_eV": {"a": 4.3, "c": 4.1}, "root_mean_square_fermi_speed_1e6_m_per_s": 0.66, "states_of_both_spins_at_fermi_level_per_eV_per_atom": 0.4, "electron_phonon_coupling_lambda": 0.29, "transport_electron_phonon_coupling": 0.29, "phonon_energy_below_which_half_of_the_transport_coupling_lies_meV": 10, "phonon_energy_below_which_half_of_the_resistivity_at_77K_lies_meV": 9.8}, "structure": {"cell": {"a": 5.991, "c": 9.611}, "sites": [["Ca", "4f", "1/3", "2/3", 0.0601], ["Cd", "2a", 0, 0, 0], ["Cd", "6h", 0.83, 0.66, 0.25]], "relaxed_in": "r²SCAN", "starting_structure": "a calculated one from the Materials Project"}, "ground_state": {"method": "r²SCAN", "program": "dft", "energy_above_hull_meV_per_atom": 0, "magnetic_order": "none"}, "notes_on_the_results": {"notes": ["In μΩ cm, the resistivity is 1207 times the transport coupling, λ_tr, over the square of the plasma energy in eV, times 0.98 for how fully 300 K excites the phonons, and times 1.02 for the rest: the current favours the states that scatter least, and the bands change within kT of the Fermi level. The rise with temperature and the value at 77 K are by Ziman's formula, which at 77 K lay 10 to 80% above the full Boltzmann equation in our tests.", "The wire is a square one along a, the best of three directions at right angles, whose walls scatter every electron diffusely. Wires in other directions may differ: in our two tests on cubic metals, they gave up to 7% more in NiAl, and about twice as much in ReO₃.", "The mean free path isn't scaled to the converged plasma energy, and its convergence with the mesh for the Fermi surface wasn't checked. With an eighth of the points on the mesh for the Fermi surface, the resistivity comes out within 1%, and the wire's differs by 1%. The full mesh's density of states is within 3% of the converged one. The phonons' own mesh wasn't refined."]}, "run_times": {"this_property": ["r²SCAN single point, 2 runs (12 atoms): 14 s (48 k-points) and 39 s (384 k-points) on 4 vCPUs (Intel Xeon).", "r²SCAN relaxation, 2 runs (12 atoms, 4 steps): 9 s (196 k-points) and 20 s (384 k-points) on 16 vCPUs.", "r²SCAN DFPT electron–phonon coupling with its ground state, Boltzmann resistivity and Eliashberg equations (12 atoms, 6×6×6 k-mesh, 2×2×2 q-mesh, 14×14×14 fine k- and q-mesh): 23 min on 60 vCPUs (Intel Xeon).", "Together these used 23 vCPU-hours."]}}